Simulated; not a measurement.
{"formula": "Mg2GaPN4", "space_group": "Pmn2_1", "property": "large polarons", "method": {"name": "r²SCAN, by Fröhlich's model and Feynman's solution of it, from the band masses, the Born charges and the vibrations at Γ", "program": "dft", "known_error": "In our tests on six simple semiconductors and halides, the electrons' coupling lay within 20% of the value that follows from measurements in five (listed by Devreese, arXiv:cond-mat/0004497) and was half of it in CuCl (whose measured phonon we took from memory), and holes, edges of d or f bands and compounds of Pb, Bi or Po weren't tested."}, "notes": ["Masses are in electron masses, at the polar phonons' energy from each band edge, and α is the Fröhlich coupling. The model leaves out short-range forces, which can trap a carrier whatever its α.", "Here k is in the reciprocal vectors of the cell that is given.", "The remaining notes are on the crystal's structure and ground state.", "The gap in r²SCAN is typically 20 to 30% too narrow, by our tests."], "values": {"electron_frohlich_coupling": 0.801, "electron_polaron_binding_meV": 76, "electron_polaron_mass_m_e": 0.38, "hole_frohlich_coupling": null, "hole_polaron_binding_meV": null, "hole_polaron_mass_m_e": null, "mean_longitudinal_polar_phonon_meV": 94}, "structure": {"cell": {"a": 6.144, "b": 5.633, "c": 5.075}, "sites": [["Mg", "4b", 0.2479, 0.171, 0], ["Ga", "2a", 0, 0.3542, 0.4933], ["P", "2a", 0, 0.6644, 0.9904], ["N", "2a", 0, 0.3924, 0.1112], ["N", "2a", 0, 0.6553, 0.667], ["N", "4b", 0.2226, 0.8126, 0.089]], "relaxed_in": "r²SCAN", "starting_structure": "a calculated one from the Alexandria database"}, "ground_state": {"method": "r²SCAN", "program": "dft", "energy_above_hull_meV_per_atom": 34, "magnetic_order": "none"}, "notes_on_the_results": {"notes": ["ε∞ is 4.36 and ε₀ is 8.68, and 1/ε∞ − 1/ε₀, as a mean over directions, is 0.114. The longitudinal polar modes that screen most lie between 56 and 126 meV.", "Electrons, at Γ: the conductivity mass is 0.33, and α uses ⟨√m⟩² = 0.33. Summed over the polar modes, α is 0.80, and with a mean phonon of 94 meV the length √(ħ/2mω) is 11.0 Å. The polaron is bound by 76.4 meV, and its mass is 0.38.", "Holes, at Γ: the conductivity mass is 1.7, and α uses ⟨√m⟩² = 2.7. Summed over the polar modes, α is 2.26, and with a mean phonon of 95 meV the length √(ħ/2mω) is 3.9 Å. The polaron is bound by 220 meV, and its mass is 3.7. With the band's anisotropy, the coupling is taken to add to the polaron's mass as α = 3.45 would in a round band. By direction and band, the masses run from about 0.65 to 10 or more, so one mass stands for them only roughly. So heavy a carrier, with so short a length, may really be a small polaron, which this model doesn't describe. None of these numbers for the holes counts as a value, since in r²SCAN another valley at the zone-boundary point k = (0, 0.5, 0), or a flat stretch of the band, lies within 0.05 eV of their edge, and the model leaves that out."]}, "run_times": {"this_property": ["r²SCAN DFPT Γ-point phonons, permittivity and Born charges with their ground state (16 atoms, 54 k-points, further k-points of its own for the field's response): 47 s on 16 vCPUs (AMD EPYC).", "r²SCAN single point with band energies, 4 runs (16 atoms, 54 k-points): from 11 s (bands at 4 k-points) to 25 s (bands at 56 k-points) on 4 vCPUs (AMD EPYC), summing to 60 s.", "Together these used 17 vCPU-minutes."]}}